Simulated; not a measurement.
{"material": "amorphous SiO₂/largely crystalline HfO₂ with an oxide layer of 75% V and 25% Y", "family": "dipole layers between amorphous silica and largely crystalline hafnia", "design": {"dopant": "V", "codopant": "Y", "share": 25}, "added_cations_1e14_per_cm2": {"V": 5.44, "Y": 1.81}, "method": "Learned potentials made this structure. NEP89 quenched the two films, and PET-MAD relaxed them, and then, with every mass set to 25 u, melted the middle of the stack at 5000 K, held it at 3200 K for 4.5 ps, cooled it to 1400 K in 9 ps and then to 100 K, and relaxed it. r²SCAN at 500 eV (PAW, Γ point, dipole correction) then relaxed it for up to 12 steps, towards 0.12 eV/Å. Atoms tagged 0 stayed where the potentials put them, and those tagged 2 moved as one body. The undoped stacks' and crystalline oxides' values were calculated beforehand in the DFT code, with the same PAW files. A threshold shift is the vacuum step of a blank, which is the same stack with a layer of HfO₂, less this stack's.", "check_against_measurements": "This method missed its check: for six elements, differences between mean shifts were 0.32 V off, where 0.25 was allowed and predicting no change gives 0.44. That supports a large change's direction, and not its size. The other quantities are unchecked. No measured shift was compared for V. Measured with Y alone, in other stacks: −0.14 V for 0.1 nm of its oxide, and −0.22 V for 0.7 nm (Zheng et al., IEEE Transactions on Electron Devices, 2022).", "limits": "There is no silicon channel, gate metal or fixed charge, and the layer was put at the interface by hand. The potentials have no explicit long-range electrostatics. PET-MAD's energies favour large dipoles more than r²SCAN's do, so it probably exaggerates differences between layers. The slab's free faces can set its gap. The melt's height is fixed by an assumed volume for each oxide, which the added thickness mostly repeats.", "note": "This is one small glass. Its step scatters from glass to glass by 0.6 to 1.2 V, depending on the layer, so only the mean of many is a prediction. A state's shares are as the DFT code divides it among the atoms, and another division would give other shares.", "zero_of_the_shifts": "The blank only adds HfO₂ to HfO₂, which should shift nothing, yet its vacuum step lies 0.26 ± 0.05 V from that of the stack with no layer, for an unknown cause. So the zero of these shifts is unsure by about that much, and those from the blank were mostly more negative than the measured ones.", "threshold_shift_of_all_cells_V": {"mean": -0.318, "standard_error": 0.074, "cells": 126, "mean_from_the_stack_with_no_layer": -0.05}, "r2SCAN": {"vacuum_step_hafnia_less_silica_eV": -0.221, "slab_gap_eV": 2.484, "highest_filled_state_shares": {"O": 0.95, "Si": 0.0, "Hf": 0.05, "V": 0.0, "Y": 0.0}, "lowest_empty_state_shares": {"O": 0.28, "Si": 0.0, "Hf": 0.01, "V": 0.7, "Y": 0.0}, "threshold_shift_V": -1.131, "largest_force_left_eV_per_angstrom": 0.078, "dopants": {"V": {"effective_coordination_number": 3.75, "oxygen_bond_angstrom": 1.7, "share_of_its_oxygens_on_Si": 0.0, "share_of_its_oxygens_on_Hf": 0.4}, "Y": {"effective_coordination_number": 5.06, "oxygen_bond_angstrom": 2.225, "share_of_its_oxygens_on_Si": 0.09, "share_of_its_oxygens_on_Hf": 0.36}}, "Si_O_Si_bridges": 48, "oxygens_on_one_Si": 0, "O_O_bonds": 0}, "structure_from_the_learned_potentials": {"cell_angstrom": [10.5, 10.5, 30.0], "elements": "O O O O Si O O Si O Si O Si O O O O O Si Si O O Si Si Si O Si O O O Si O O O Si Si O O O Si O Si O O Si O Si O O Si O O O O O Si O O O O O O Si O Si Si O O O Si O O Si O O Hf O O O O O Hf O Hf Hf O O O Hf Hf O Hf Hf O O Hf Hf O O O O O O O O O Hf O O Hf Hf O O O O O O O Hf O O O Hf Hf Hf O Hf Hf O O O Hf O O O Hf O O O Hf O Hf O Hf O V O O O Y O V O O V O V V O Y O O O O O O O V O O O", "tags": "11101010110011101010101001111111010100000111000000000001100111001111000111221212221211212222211111112212122121221211212111211122221221122111212211111111111111111111111111", "positions_angstrom": [[2.384, 5.819, 11.603], [7.696, 8.393, 9.709], [9.804, 2.417, 12.144], [5.884, 2.443, 5.648], [0.691, 1.78, 11.624], [0.564, 1.267, 5.563], [7.159, 1.774, 12.119], [8.22, 1.629, 8.448], [8.663, 6.028, 9.613], [3.636, 5.335, 10.662], [4.979, 0.571, 7.414], [3.121, 4.092, 7.831], [4.226, 3.065, 14.003], [0.44, 9.396, 9.814], [0.942, 8.078, 12.056], [8.508, 2.124, 5.408], [9.068, 9.337, 11.739], [9.2, 8.319, 6.025], [1.412, 8.278, 9.128], [8.0, 7.351, 5.419], [5.78, 0.954, 9.976], [5.835, 0.018, 8.666], [7.679, 8.588, 11.32], [1.862, 1.843, 8.925], [3.276, 1.653, 5.779], [4.304, 7.81, 9.22], [8.462, 2.135, 9.942], [3.129, 4.958, 9.181], [10.159, 5.765, 11.767], [0.984, 6.578, 11.338], [8.017, 4.285, 11.532], [0.893, 6.864, 9.736], [7.012, 6.582, 7.696], [8.613, 5.774, 11.227], [3.934, 6.487, 6.318], [2.917, 8.521, 9.68], [9.583, 1.3, 7.645], [5.411, 6.386, 5.624], [4.66, 1.943, 6.598], [0.157, 7.94, 5.376], [6.974, 6.236, 6.095], [0.792, 0.175, 12.103], [3.188, 1.896, 9.882], [8.338, 2.686, 11.452], [1.915, 0.639, 7.834], [9.534, 1.0, 6.041], [1.792, 3.168, 7.963], [2.84, 7.321, 5.459], [8.152, 7.243, 8.657], [7.395, 0.229, 8.26], [2.162, 9.77, 5.573], [4.149, 7.168, 7.76], [7.429, 4.682, 5.777], [3.195, 5.057, 6.543], [1.643, 8.293, 5.956], [6.212, 4.356, 15.627], [4.623, 6.635, 10.349], [9.048, 9.944, 5.774], [7.467, 2.858, 7.69], [7.751, 7.036, 11.873], [4.188, 3.928, 11.302], [6.023, 0.741, 11.559], [4.41, 3.12, 7.687], [1.981, 0.748, 6.188], [3.571, 2.402, 11.404], [0.653, 1.789, 10.001], [5.35, 9.029, 9.051], [2.099, 2.394, 12.152], [7.337, 3.072, 6.082], [9.196, 7.953, 7.628], [1.437, 8.235, 7.553], [0.131, 9.34, 11.404], [0.297, 1.467, 17.293], [0.456, 8.64, 20.951], [2.188, 0.585, 24.196], [0.435, 6.983, 24.62], [5.142, 6.302, 19.25], [2.191, 9.832, 22.612], [4.208, 3.543, 20.82], [5.688, 9.839, 22.608], [9.187, 0.586, 24.194], [5.688, 7.312, 22.809], [9.167, 9.879, 20.554], [5.688, 0.589, 24.193], [2.391, 6.62, 18.559], [0.23, 3.807, 16.005], [5.688, 2.062, 22.803], [7.351, 2.207, 19.226], [7.439, 8.426, 23.092], [7.438, 4.543, 24.565], [5.687, 5.838, 24.197], [0.439, 3.171, 23.094], [3.939, 4.542, 24.569], [3.946, 0.778, 20.817], [5.688, 5.409, 17.315], [0.597, 2.362, 19.168], [4.55, 7.145, 16.708], [10.382, 5.889, 19.669], [8.558, 9.24, 16.119], [9.548, 7.155, 14.559], [0.438, 4.541, 24.565], [9.188, 7.307, 22.799], [2.107, 3.571, 18.629], [7.441, 6.986, 24.619], [7.384, 8.683, 21.009], [7.439, 3.175, 23.091], [2.188, 7.304, 22.806], [6.33, 0.452, 16.037], [3.937, 8.424, 23.096], [9.24, 4.592, 20.505], [7.438, 9.793, 24.567], [0.436, 9.791, 24.563], [7.565, 5.923, 20.419], [2.188, 2.054, 22.804], [3.933, 8.729, 20.717], [4.461, 5.889, 14.022], [3.936, 6.984, 24.624], [5.754, 4.823, 20.523], [9.189, 2.057, 22.804], [7.304, 6.449, 17.512], [0.283, 3.332, 20.969], [0.603, 7.595, 19.042], [3.937, 3.175, 23.094], [3.876, 8.032, 18.62], [6.507, 9.661, 11.787], [2.183, 10.177, 20.528], [2.187, 5.835, 24.197], [5.687, 4.59, 22.61], [3.937, 1.734, 24.62], [3.939, 9.792, 24.569], [3.832, 2.297, 19.25], [7.437, 1.736, 24.618], [9.185, 9.835, 22.609], [5.615, 1.194, 19.059], [5.661, 10.156, 20.493], [9.189, 4.584, 22.608], [0.438, 1.732, 24.623], [9.134, 3.243, 18.938], [7.365, 7.515, 19.18], [8.815, 1.526, 15.397], [9.188, 5.837, 24.191], [7.346, 3.412, 20.932], [0.439, 8.42, 23.091], [2.19, 4.583, 22.613], [3.687, 7.082, 15.08], [3.771, 4.628, 16.385], [1.052, 1.538, 14.645], [0.171, 0.654, 20.321], [1.682, 5.145, 17.084], [3.594, 8.5, 14.228], [0.014, 2.16, 15.792], [5.979, 3.83, 18.693], [0.683, 9.178, 15.198], [7.999, 0.342, 16.353], [2.148, 6.572, 15.342], [9.986, 8.103, 15.746], [4.647, 4.324, 14.885], [2.066, 9.04, 18.905], [2.119, 10.189, 14.042], [3.803, 0.567, 15.001], [2.235, 1.154, 19.16], [4.093, 2.028, 17.182], [8.212, 0.781, 17.965], [7.591, 0.708, 20.57], [9.135, 8.53, 19.017], [3.982, 9.733, 17.344], [4.537, 0.565, 16.475], [4.544, 1.248, 12.086], [0.107, 7.135, 17.107], [5.875, 8.857, 18.915]]}, "structure_after_r2SCAN": {"cell_angstrom": [10.5, 10.5, 30.0], "elements": "O O O O Si O O Si O Si O Si O O O O O Si Si O O Si Si Si O Si O O O Si O O O Si Si O O O Si O Si O O Si O Si O O Si O O O O O Si O O O O O O Si O Si Si O O O Si O O Si O O Hf O O O O O Hf O Hf Hf O O O Hf Hf O Hf Hf O O Hf Hf O O O O O O O O O Hf O O Hf Hf O O O O O O O Hf O O O Hf Hf Hf O Hf Hf O O O Hf O O O Hf O O O Hf O Hf O Hf O V O O O Y O V O O V O V V O Y O O O O O O O V O O O", "tags": "11101010110011101010101001111111010100000111000000000001100111001111000111221212221211212222211111112212122121221211212111211122221221122111212211111111111111111111111111", "positions_angstrom": [[2.384, 5.82, 11.592], [7.697, 8.393, 9.708], [9.811, 2.424, 12.136], [5.884, 2.443, 5.648], [0.702, 1.784, 11.632], [0.564, 1.267, 5.563], [7.168, 1.779, 12.106], [8.22, 1.629, 8.448], [8.669, 6.032, 9.611], [3.637, 5.339, 10.654], [4.979, 0.571, 7.414], [3.121, 4.092, 7.831], [4.335, 3.2, 14.021], [0.457, 9.408, 9.821], [0.935, 8.077, 12.052], [8.508, 2.124, 5.408], [9.075, 9.354, 11.723], [9.2, 8.319, 6.025], [1.418, 8.285, 9.131], [8.0, 7.351, 5.419], [5.777, 0.951, 9.976], [5.835, 0.018, 8.666], [7.687, 8.596, 11.321], [1.862, 1.843, 8.925], [3.276, 1.653, 5.779], [4.308, 7.811, 9.219], [8.467, 2.137, 9.936], [3.121, 4.961, 9.176], [10.163, 5.764, 11.759], [0.985, 6.582, 11.337], [8.023, 4.288, 11.52], [0.897, 6.87, 9.732], [7.012, 6.582, 7.696], [8.618, 5.778, 11.228], [3.934, 6.487, 6.318], [2.925, 8.525, 9.679], [9.583, 1.3, 7.645], [5.411, 6.386, 5.624], [4.66, 1.943, 6.598], [0.157, 7.94, 5.376], [6.974, 6.236, 6.095], [0.802, 0.184, 12.119], [3.191, 1.899, 9.878], [8.346, 2.691, 11.448], [1.915, 0.639, 7.834], [9.534, 1.0, 6.041], [1.792, 3.168, 7.963], [2.84, 7.321, 5.459], [8.152, 7.243, 8.657], [7.395, 0.229, 8.26], [2.162, 9.77, 5.573], [4.149, 7.168, 7.76], [7.429, 4.682, 5.777], [3.195, 5.057, 6.543], [1.643, 8.293, 5.956], [6.233, 4.503, 15.726], [4.63, 6.632, 10.338], [9.048, 9.944, 5.774], [7.467, 2.858, 7.69], [7.762, 7.042, 11.87], [4.196, 3.934, 11.282], [6.027, 0.749, 11.56], [4.41, 3.12, 7.687], [1.981, 0.748, 6.188], [3.578, 2.413, 11.399], [0.662, 1.786, 10.007], [5.355, 9.026, 9.038], [2.108, 2.409, 12.148], [7.337, 3.072, 6.082], [9.196, 7.953, 7.628], [1.437, 8.235, 7.553], [0.144, 9.352, 11.412], [0.275, 1.645, 17.343], [0.416, 8.795, 21.028], [2.146, 0.748, 24.287], [0.394, 7.146, 24.711], [5.101, 6.45, 19.332], [2.15, 9.995, 22.703], [4.172, 3.695, 20.898], [5.647, 10.002, 22.7], [9.145, 0.749, 24.285], [5.647, 7.475, 22.9], [9.134, 10.024, 20.65], [5.646, 0.752, 24.284], [2.345, 6.77, 18.597], [0.233, 3.953, 15.976], [5.646, 2.225, 22.894], [7.319, 2.364, 19.318], [7.398, 8.589, 23.183], [7.397, 4.706, 24.656], [5.646, 6.001, 24.288], [0.398, 3.334, 23.185], [3.898, 4.706, 24.66], [3.904, 0.914, 20.897], [5.683, 5.557, 17.407], [0.554, 2.52, 19.258], [4.532, 7.279, 16.782], [10.344, 6.063, 19.799], [8.542, 9.401, 16.202], [9.47, 7.267, 14.636], [0.397, 4.704, 24.656], [9.147, 7.47, 22.89], [2.065, 3.716, 18.684], [7.4, 7.149, 24.71], [7.35, 8.84, 21.092], [7.397, 3.338, 23.182], [2.147, 7.467, 22.897], [6.277, 0.576, 16.104], [3.895, 8.587, 23.187], [9.2, 4.745, 20.604], [7.397, 9.956, 24.658], [0.395, 9.954, 24.654], [7.522, 6.071, 20.499], [2.147, 2.217, 22.896], [3.89, 8.872, 20.796], [4.489, 6.029, 14.074], [3.894, 7.147, 24.715], [5.716, 4.974, 20.617], [9.148, 2.22, 22.896], [7.28, 6.605, 17.605], [0.246, 3.487, 21.048], [0.558, 7.741, 19.118], [3.896, 3.338, 23.185], [3.834, 8.178, 18.711], [6.512, 9.668, 11.78], [2.132, 10.324, 20.616], [2.146, 5.998, 24.289], [5.646, 4.753, 22.702], [3.896, 1.897, 24.711], [3.898, 9.956, 24.66], [3.794, 2.434, 19.349], [7.396, 1.899, 24.709], [9.144, 9.998, 22.7], [5.587, 1.35, 19.167], [5.63, 10.31, 20.583], [9.148, 4.747, 22.699], [0.396, 1.896, 24.714], [9.099, 3.406, 19.022], [7.328, 7.672, 19.275], [8.767, 1.7, 15.464], [9.146, 6.0, 24.283], [7.307, 3.565, 21.023], [0.398, 8.584, 23.182], [2.149, 4.746, 22.704], [3.692, 7.191, 15.158], [3.771, 4.764, 16.408], [0.976, 1.62, 14.666], [0.117, 0.807, 20.386], [1.672, 5.267, 17.136], [3.598, 8.633, 14.337], [-0.02, 2.305, 15.832], [5.968, 3.991, 18.778], [0.653, 9.242, 15.27], [7.955, 0.501, 16.412], [2.143, 6.695, 15.4], [9.923, 8.211, 15.826], [4.696, 4.458, 14.94], [2.028, 9.188, 18.988], [2.09, 10.285, 14.152], [3.741, 0.743, 15.068], [2.188, 1.309, 19.256], [4.09, 2.172, 17.274], [8.158, 0.96, 18.014], [7.572, 0.861, 20.644], [9.095, 8.688, 19.092], [3.949, 9.878, 17.407], [4.495, 0.712, 16.541], [4.554, 1.271, 12.085], [0.05, 7.248, 17.18], [5.832, 9.005, 19.008]]}, "run_times": ["melt and quench of 2 cells with the learned potential PET-MAD, 64 runs (170 atoms): 2,615 to 6,395 s each on 4 vCPUs (AMD EPYC, Intel Xeon).", "r²SCAN relaxation, 128 runs (170 atoms): 99 to 728 s each on 16 vCPUs (AMD EPYC, Intel Xeon).", "HSE06 single point, 4 runs (170 atoms): 606 to 1,028 s each on 16 vCPUs (AMD EPYC, Intel Xeon)."]}